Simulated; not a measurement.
{"formula": "BiVSbO6", "space_group": "C2/c", "property": "magnetic ordering temperature, exchange couplings and magnons", "method": {"name": "r²SCAN+U (U = 1 eV on V) fit to collinear orders' energies, with a classical Monte Carlo", "program": "The DFT code and UppASD 6.0.2", "known_error": "On oxides and fluorides with a U it was mostly too low, and came within a quarter of the measured ordering temperature for 7 of 9 in our first test but only 1 of 11 in a second, where it gave 0.1 to 2 times the measured one, and it was far too high for a ferromagnetic iodide."}, "notes": ["These values belong to the calculated collinear order, which may well not be the real one, and another order would have others.", "The couplings are from the energies of collinear orders, with the relaxed crystal held. 15 runs were made, in cells of up to 72 atoms. The k-meshes have 24 to 54 points.", "The Curie–Weiss temperature is much rougher than an ordering temperature, and can have the wrong sign where couplings compete.", "A coupling's neighbours are the number of such pairs that an atom of its first site has, on average.", "With the same couplings, quantum spins S would have mean-field and Curie–Weiss temperatures (S + 1)/S times as large as these classical ones.", "With a U the couplings and magnons may still be too strong. Classical spins order too low, which can hide that in the temperature.", "The values leave out spin–orbit coupling.", "The remaining notes are on the crystal's structure and ground state.", "r²SCAN+U can choose the wrong magnetic order, or give one to a crystal that really has none.", "A U can give moments to a compound with one d electron that really has none, as it does the metal SrVO₃, and VO₂, whose ions really pair.", "With a U, an order of the d orbitals can distort a crystal far more than it really does."], "caution": "The crystal's structure or ground state is in some doubt; see the notes after the results.", "structure": {"cell": {"a": 5.138, "b": 9.124, "c": 9.908, "beta": 91}, "sites": [["Bi", "4a", 0, 0, 0], ["V", "4e", 0, 0.3384, 0.25], ["Sb", "4e", 0, 0.664, 0.25], ["O", "8f", 0.1268, 0.496, 0.1409], ["O", "8f", 0.1817, 0.1845, 0.1403], ["O", "8f", 0.1931, 0.1852, 0.6437]], "relaxed_in": "r²SCAN+U (U = 1 eV on V)", "starting_structure": "a calculated one from the Alexandria database"}, "values": {"curie_temperature_K": 2.1, "mean_field_temperature_K": 3.1, "curie_weiss_temperature_K": 3.1, "model_keeps_the_order": true, "magnon_bandwidth_meV": 2.6, "spin_wave_stiffness_meV_Å2": 4.5, "exchange_stiffness_pJ_per_m": 0.02, "mean_spins_with_what_they_induce_μB": {"V": 1.0}, "chief_couplings": [{"pair": "V–V", "distance_Å": 5.14, "neighbours": 2, "J_meV": 0.12}, {"pair": "V–V", "distance_Å": 5.24, "neighbours": 4, "J_meV": 0.11}, {"pair": "V–V", "distance_Å": 5.77, "neighbours": 4, "J_meV": 0.04}, {"pair": "V–V", "distance_Å": 5.85, "neighbours": 2, "J_meV": 0.05}, {"pair": "V–V", "distance_Å": 7.66, "neighbours": 2, "J_meV": -0.06}, {"pair": "V–V", "distance_Å": 7.92, "neighbours": 2, "J_meV": -0.02}]}, "ground_state": {"method": "r²SCAN+U", "program": "dft", "energy_above_hull_meV_per_atom": 49, "magnetic_order": "ferromagnetic", "kind_of_order_is_decided_in_this_method": false}, "notes_on_the_results": {"notes": ["They are fitted to E = −Σ J e·e over pairs of unit vectors, so a positive J favours parallel spins. There are 7 couplings, out to 7.9 Å, which take in those of longer bonds. The fit has no separate term for one bond within that reach. The fit misses the energies by 0.01 meV per spin, where those energies span 0.65 meV per spin.", "All of one atom's couplings add up to: V +0.80 meV.", "In the model this order is stable against every small turn, so no spiral, canting or other order lies lower.", "The magnons are from linear spin-wave theory without anisotropy. Their stiffness is the geometric mean of three principal values that run from 1.4 to 9.0 meV Å².", "The remaining notes are on the crystal's structure and ground state.", "The crystal's relaxation began in space group P-31c with 18 atoms in the primitive cell, and didn't keep that symmetry.", "The magnetic order is undecided, since the lowest states are too close to rank with confidence."]}, "run_times": {"this_property": ["r²SCAN+U single point, 15 runs (spin-polarised): from 22 s (36 atoms, 54 k-points) to 80 s (72 atoms, 24 k-points) on 16 vCPUs (AMD EPYC), summing to 12 min.", "UppASD, classical Heisenberg Monte Carlo temperature scan with the model's ground state and spin waves (4 spins and 32 couplings per cell, supercells of some thousands of spins): 39 s on 16 vCPUs (AMD EPYC).", "Together these used 3.4 vCPU-hours."]}}